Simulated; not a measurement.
{"material": "amorphous Hf₆₇Sr₃₃ oxide", "nominal_atomic_percent": {"Hf": 25.09, "O": 62.55, "Sr": 12.36}, "how_its_cells_were_made": "The learned potential PET-MAD-S 1.6 cooled 6 melts of about 100 atoms (starting temperature 4400 to 4500 K) at 96 to 99 K/ps, with its pressure corrected to DFT's, to 45% of their starting temperature, and then to 300 K in a few ps. VASP, in r²SCAN+rVV10 without spin, then relaxed each glass's atoms and volume at 0 K. Springs kept the hot anions from pairing. So fast a quench leaves more disorder than a real glass has, and the composition may really crystallise or unmix.", "cell": "Number 3 of 6. One cell's values scatter about the glass's.", "atoms_in_the_cell": {"Hf": 25, "O": 62, "Sr": 12}, "structure": {"method": "A learned potential's quench, last relaxed in r²SCAN+rVV10 by our DFT code.", "cubic_cell_side_angstrom": 11.162, "positions_angstrom": {"Hf": [[0.56, 8.99, 7.94], [0.36, 6.57, 5.15], [10.67, 1.32, 8.24], [2.34, 0.46, 9.47], [1.94, 7.96, 10.85], [9.06, 6.17, 3.29], [3.34, 2.96, 3.94], [0.15, 5.23, 1.4], [8.66, 7.14, 6.95], [8.2, 10.28, 8.98], [10.75, 10.93, 0.54], [6.21, 4.74, 5.41], [7.9, 1.42, 6.45], [5.36, 1.4, 0.09], [0.37, 8.62, 2.53], [2.69, 4.56, 6.52], [6.01, 1.03, 3.89], [5.12, 9.59, 10.27], [6.06, 6.66, 11.03], [1.96, 2.08, 1.35], [6.25, 8.23, 4.15], [3.24, 10.24, 2.4], [2.82, 8.62, 5.15], [5.43, 10.54, 7.16], [0.26, 5.23, 8.72]], "O": [[10.3, 7.95, 3.99], [10.37, 6.99, 1.71], [9.49, 5.67, 8.11], [1.67, 0.08, 1.27], [0.62, 5.07, 6.54], [9.29, 4.52, 1.85], [11.11, 5.21, 3.57], [6.13, 9.23, 8.55], [10.71, 7.91, 6.61], [8.62, 8.37, 8.55], [7.02, 5.97, 6.88], [1.78, 9.98, 3.82], [10.67, 3.28, 8.57], [3.48, 3.26, 1.87], [7.69, 5.65, 10.89], [7.53, 10.67, 7.02], [5.28, 5.83, 9.46], [0.38, 0.97, 10.19], [1.63, 7.47, 3.86], [9.19, 10.09, 10.71], [10.08, 1.45, 6.22], [4.64, 9.15, 6.05], [4.23, 11.06, 8.77], [10.32, 10.38, 8.15], [2.43, 8.57, 1.56], [9.46, 6.11, 5.33], [5.98, 3.11, 10.66], [0.73, 7.31, 9.18], [2.53, 6.93, 6.23], [6.65, 10.26, 3.67], [6.59, 0.09, 10.32], [10.73, 5.23, 10.61], [7.58, 8.33, 5.6], [1.86, 9.69, 9.52], [4.65, 4.69, 6.76], [3.26, 1.82, 10.74], [2.23, 4.68, 8.56], [9.51, 1.22, 1.13], [7.36, 3.29, 6.61], [1.8, 9.67, 6.54], [10.3, 10.22, 2.49], [0.25, 8.91, 0.41], [8.04, 1.36, 4.43], [1.88, 6.09, 0.64], [5.11, 5.67, 1.2], [6.57, 8.62, 0.07], [1.5, 2.09, 3.33], [0.46, 3.24, 1.01], [7.55, 7.51, 2.83], [5.4, 6.45, 4.62], [7.72, 4.77, 4.02], [8.62, 1.27, 8.58], [4.39, 10.68, 0.7], [2.73, 2.66, 5.87], [3.93, 8.0, 10.33], [5.81, 0.97, 5.97], [6.29, 1.45, 1.86], [5.41, 3.13, 4.14], [4.23, 8.78, 3.51], [3.98, 0.73, 3.52], [2.84, 4.79, 4.42], [1.5, 1.02, 7.83]], "Sr": [[3.63, 4.44, 10.58], [9.43, 3.15, 10.82], [3.49, 6.39, 2.72], [10.02, 2.47, 3.09], [4.84, 7.05, 7.5], [9.44, 7.39, 10.61], [7.68, 10.43, 1.44], [6.7, 4.02, 1.89], [9.7, 4.0, 6.23], [7.02, 4.4, 8.78], [9.15, 9.95, 4.78], [1.42, 0.71, 5.4]]}}, "density": {"method": "The volume that VASP's r²SCAN+rVV10 gave after the learned potential's quench.", "known_error": "It was 4% from the measured density (root mean square) in 45 oxide glasses and dense films.", "g_per_cm3": 7.77}, "thermal_conductivity": {"method": "Calculated by the harmonic theory of Allen and Feldman, in r²SCAN+rVV10 without spin, by our plane-wave PAW DFT code. That relaxed the cell's atoms again at its volume, to 0.003 eV/Å, and found its force constants by perturbation theory, at 500 eV and Γ. They were interpolated to 4×4×4 wavevectors, with the long-ranged forces of the Born charges. A mode's diffusivity sums its couplings to the others by the heat flux, and we gave that sum's delta function a Gaussian's standard deviation of 0.99 meV, which is four spacings of the lower half of the modes. The modes have Bose–Einstein statistics, and the structure is frozen at every temperature. Anharmonicity, the long free paths of sound waves, any electrons' heat and a film's interfaces are left out.", "known_error": "It usually reads low, and it failed its check on films. For about 55 bulk oxide glasses at room temperature, it gave a median 0.8 of the measured value, and 0.65 to 1.1 for eight in ten. About a quarter of those were measured as diffusivities, which we multiplied by our own heat capacities. For 19 oxide and nitride films the median was 0.8 too, but that range was 0.5 to 1.6, and it predicted the changes between one laboratory's films no better than assuming none. In–Zn and In–Ga–Zn oxides read 0.45 to 0.75, and no oxide of Hf or Zr could be checked. Other temperatures are nearly unchecked, and the cold values can be much lower still, as Si₃N₄'s was at 100 K.", "at_300_k_w_per_m_k": 0.715, "along_x_y_and_z_at_300_k_w_per_m_k": [0.695, 0.723, 0.727], "by_temperature_w_per_m_k": {"100 K": 0.388, "150 K": 0.513, "200 K": 0.605, "250 K": 0.669, "300 K": 0.715, "400 K": 0.771, "500 K": 0.802, "600 K": 0.82}}, "dielectric_response": {"method": "Perturbation theory in r²SCAN+rVV10 by our DFT code, on a shifted 2×2×2 mesh, with the ions' part from the harmonic modes at Γ. One soft mode can dominate that part in a cell.", "known_error": "These weren't themselves checked against measurements. In 356 oxide cells both constants were a median 2% above those of a method in VASP, whose static constant erred by about 25% against measured oxides. That one was 1.6 to 1.8 times too high for five of nine films with much La or Zr, and only 0.4 to 0.6 of the four highest measured constants, those of Nb₂O₅, SrTa₂O₆, LaLuO₃ and a bismuth borate.", "electronic_dielectric_constant": 3.91, "static_dielectric_constant": 17.6, "mean_born_charges_e": {"Hf": 4.78, "O": -2.43, "Sr": 2.57}}, "run_times": ["r²SCAN+rVV10 relaxation, perturbation theory with a field and Allen–Feldman sums in our DFT code (99 atoms): 882 s on 16 vCPUs (AMD EPYC)."]}